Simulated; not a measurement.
{"material": "Zr₃Ga₂ on β-Ga₂O₃(001)", "family": "contacts to zinc oxide and gallium oxide", "design": {"semiconductor": "beta-Ga2O3", "face": "(001)", "contact": "Zr3Ga2"}, "name": "Zr₃Ga₂ on β-Ga₂O₃(001)", "semiconductor": "beta-Ga2O3", "semiconductor_face": "(001)", "contact": "Zr3Ga2", "contact_structure": "relaxed from COD 1522710", "contact_space_group": "P4/mbm", "spin": "none, so any magnetic order is left out", "terminating_element": null, "segregated_element": null, "method": "Periodic cells of alternating semiconductor and contact, each with two interfaces and its own orientation of the contact, which takes the strain. The learned potential PET-MAD chose each cell's endings and arrangement. The DFT code then relaxed all but the semiconductor's middle in r²SCAN (PAW, 480 eV). A barrier joins r²SCAN's Fermi level to the bulk's HSE06 band edges through the electrostatic potential in that middle. It and the interface energy are means of the cell's two interfaces. The interface energy is against the bulk semiconductor and the strained contact, whose strain energy is the learned potential's, at the chemical potentials given, which are in the middle of any range that is left free, and against the pure element for any added atoms. That with no reservoir has each cell at the potentials that favour it least, of those that the two crystals allow. A relaxation has settled once its forces are under 0.12 eV/Å and the next step promises under 0.03 eV, or once they are under 0.35 eV/Å and two steps have gained under 0.03 eV.", "check_against_measurements": {"summary": "This method failed its comparison with measurements on such contacts. Against published electron barriers of 28 contacts on ZnO and β-Ga₂O₃, it was 0.57 eV off (root mean square), and 0.28 eV too low on average. The difference between two contacts was 0.75 eV off, which is worse than the 0.25 eV of predicting none, as it makes barriers vary with the metal far more than measured ones do. Compounds and interface energies are unchecked. That comparison came before the search was made to favour stoichiometric faces, and a rerun of most of its cases was still worse than predicting none. The calculated gaps of ZnO and β-Ga₂O₃ are only 2.50 and 4.19 eV, against a measured 3.35 (as quoted in Allen's thesis, University of Canterbury, 2008) and 4.88 (as quoted by Mock et al., Physical Review B 96, 245205, 2017), so hole barriers are probably too low. So these values are this method's, and aren't known to be a real contact's.", "properties": {}}, "notes": ["every interface is clean and at 0 K; the search lets the outer 3 to 4 Å of each crystal mix, which for a reactive metal can take up most or all of the contact, as that may be only 11 Å thick", "the search is short and can miss the lowest arrangement, and the barriers have no image lowering or band bending", "the k-mesh is shifted to leave out the zone's centre, so states at a band's very edge aren't sampled; a negative barrier means that the Fermi level lies in the band, and its size is rough", "in choosing the cells, any more or less O than a stoichiometric face has was priced at whichever end of the semiconductor's range of chemical potentials favours it least"], "caution": "Some of these results are doubtful; see the notes after them.", "electron_barrier_eV": 0.02, "hole_barrier_eV": 4.17, "hse06_band_gap_eV": 4.19, "interface_energy_J_per_m2": -1.57, "interface_energy_with_no_reservoir_J_per_m2": -0.76, "values_are": "means over the cells", "cells_without_a_result": 0, "barrier_standard_error_eV": 0.51, "barrier_standard_error_is": "from the difference between a cell's two interfaces", "chemical_potentials_against_the_elements_eV": {"Ga": -0.78, "O": -2.96, "Zr": -0.52}, "cells": [{"contact_face": "(110)", "contact_strains_percent": [3.4, -6.3], "area_angstrom2": 74.5, "formula": "Ga81O106Zr30", "electron_barrier_eV": 0.02, "hole_barrier_eV": 4.17, "interface_energy_J_per_m2": -1.57, "rough_electron_barriers_at_the_semiconductors_upper_and_lower_faces_from_the_field_in_its_middle_eV": [-0.49, 0.52], "k_mesh": [4, 4, 1], "largest_force_eV_per_angstrom": 0.274, "relaxation_settled": false, "thickest_mixed_layer_angstrom": 1.0, "contact_atoms": 46, "contact_atoms_over_3.6_angstrom_from_the_semiconductors": 16, "structure_from_the_learned_potential": {"lattice_angstrom": [[4.557, 6.128, 0.0], [-7.596, 6.128, 0.0], [1.891, 2.612, 36.26]], "species": ["Ga", "Ga", "Zr", "Zr", "O", "O", "Zr", "Zr", "Zr", "O", "Zr", "Zr", "O", "O", "O", "O", "O", "O", "O", "Ga", "O", "Ga", "Ga", "O", "Ga", "O", "O", "Ga", "Ga", "Ga", "Ga", "O", "O", "O", "O", "O", "O", "O", "O", "Ga", "Ga", "Ga", "Ga", "O", "O", "O", "O", "Ga", "Ga", "Ga", "Ga", "O", "O", "O", "O", "O", "O", "O", "O", "Ga", "Ga", "Ga", "Ga", "O", "O", "O", "O", "Ga", "Ga", "Ga", "Ga", "O", "O", "O", "O", "O", "O", "O", "O", "Ga", "Ga", "Ga", "Ga", "O", "O", "O", "O", "Ga", "Ga", "Ga", "Ga", "O", "O", "O", "O", "O", "O", "O", "O", "Ga", "Ga", "Ga", "Ga", "O", "O", "O", "O", "Ga", "Ga", "Ga", "Ga", "O", "O", "O", "O", "O", "O", "O", "O", "Ga", "Ga", "Ga", "Ga", "O", "O", "O", "O", "Ga", "Ga", "Ga", "Ga", "O", "O", "O", "O", "O", "O", "O", "O", "Ga", "Ga", "Ga", "Ga", "O", "O", "O", "O", "Ga", "Ga", "Ga", "Ga", "O", "O", "O", "O", "O", "O", "O", "O", "Ga", "Ga", "Ga", "Ga", "O", "Ga", "O", "Ga", "Ga", "O", "Ga", "O", "O", "O", "O", "O", "O", "Zr", "Zr", "O", "Zr", "Zr", "Zr", "O", "Ga", "O", "Zr", "Zr", "Ga", "Ga", "Ga", "Ga", "Zr", "Zr", "Zr", "Zr", "Ga", "Ga", "Ga", "Ga", "Zr", "Zr", "Zr", "Zr", "Zr", "Zr", "Zr", "Zr", "Ga", "Ga", "Ga", "Ga", "Zr", "Zr", "Zr", "Zr", "Ga", "Ga"], "cartesian_positions_angstrom": [[-2.644, 9.815, -14.386], [-4.73, 7.045, -14.233], [0.105, 5.464, -14.056], [-2.075, 2.214, -13.941], [-1.542, 6.662, -13.198], [-0.269, 0.803, -13.105], [0.931, 2.53, -13.068], [-0.404, 8.4, -12.987], [-2.932, 5.203, -12.726], [1.206, 6.951, -12.734], [2.876, 5.415, -12.629], [-6.129, 5.449, -12.56], [-1.544, 3.661, -12.162], [1.454, 4.063, -11.762], [-3.139, 10.337, -11.796], [-4.648, 4.015, -11.753], [-3.04, 6.102, -10.751], [-6.06, 6.277, -10.707], [3.006, 6.216, -10.638], [-1.494, 3.308, -10.331], [-1.483, 8.355, -10.222], [-3.022, 9.478, -10.19], [1.555, 3.357, -10.048], [0.035, 2.318, -10.053], [0.004, 9.472, -10.011], [-4.522, 8.458, -9.959], [1.516, 8.447, -10.012], [-4.558, 6.553, -9.585], [0.024, 0.41, -9.557], [-1.688, 6.557, -9.471], [1.698, 6.648, -9.368], [-1.393, 4.683, -9.04], [-2.998, 10.776, -8.847], [1.523, 4.728, -8.822], [-4.546, 4.687, -8.792], [-0.003, 6.784, -8.322], [-6.063, 6.746, -8.15], [-3.048, 6.734, -8.125], [3.105, 6.755, -8.066], [0.012, 4.822, -7.472], [-1.53, 10.988, -7.426], [3.052, 4.844, -7.373], [-3.076, 4.84, -7.373], [-1.507, 9.026, -7.277], [-3.033, 2.914, -7.232], [0.025, 2.928, -7.212], [-4.563, 9.06, -7.182], [0.003, 8.057, -6.835], [-6.068, 8.05, -6.808], [-3.038, 8.106, -6.798], [-1.493, 1.994, -6.775], [-3.025, 11.31, -6.276], [-4.576, 5.2, -6.27], [1.499, 5.227, -6.289], [-1.51, 5.166, -6.333], [-0.003, 7.607, -5.084], [-1.52, 1.489, -5.048], [-3.032, 7.604, -5.063], [-6.078, 7.606, -5.055], [-3.038, 10.878, -4.484], [-4.557, 4.751, -4.484], [1.519, 4.751, -4.484], [-1.519, 4.751, -4.484], [0.0, 3.757, -4.196], [-4.557, 9.885, -4.196], [-3.038, 3.757, -4.196], [-1.519, 9.885, -4.196], [0.0, 1.848, -3.866], [-4.557, 7.976, -3.866], [1.519, 7.976, -3.866], [-1.519, 7.976, -3.866], [-3.038, 12.213, -3.178], [-4.557, 6.085, -3.178], [1.519, 6.085, -3.178], [-1.519, 6.085, -3.178], [0.0, 8.141, -2.462], [-1.519, 2.013, -2.462], [-3.038, 8.141, -2.462], [-6.076, 8.141, -2.462], [0.0, 6.251, -1.775], [3.038, 6.251, -1.775], [-3.038, 6.251, -1.775], [-6.076, 6.251, -1.775], [0.0, 4.341, -1.445], [3.038, 4.341, -1.445], [-3.038, 4.341, -1.445], [-1.519, 10.469, -1.445], [0.0, 9.476, -1.156], [-1.519, 3.348, -1.156], [-3.038, 9.476, -1.156], [1.519, 3.348, -1.156], [0.0, 0.476, -0.616], [-4.557, 6.604, -0.616], [1.519, 6.604, -0.616], [-1.519, 6.604, -0.616], [0.0, 9.008, 0.616], [-1.519, 2.88, 0.616], [-3.038, 9.008, 0.616], [1.519, 2.88, 0.616], [0.0, 0.008, 1.156], [-4.557, 6.136, 1.156], [1.519, 6.136, 1.156], [-1.519, 6.136, 1.156], [0.0, 5.143, 1.445], [3.038, 5.143, 1.445], [-3.038, 5.143, 1.445], [-6.076, 5.143, 1.445], [0.0, 3.233, 1.775], [-4.557, 9.361, 1.775], [-3.038, 3.233, 1.775], [-1.519, 9.361, 1.775], [0.0, 1.343, 2.462], [-4.557, 7.471, 2.462], [1.519, 7.471, 2.462], [-1.519, 7.471, 2.462], [0.0, 9.527, 3.178], [-1.519, 3.399, 3.178], [-3.038, 9.527, 3.178], [1.519, 3.399, 3.178], [0.0, 7.636, 3.866], [-1.519, 1.509, 3.866], [-3.038, 7.636, 3.866], [-6.076, 7.636, 3.866], [0.0, 5.727, 4.196], [3.038, 5.727, 4.196], [-3.038, 5.727, 4.196], [-6.076, 5.727, 4.196], [-4.557, 4.734, 4.484], [-1.519, 4.734, 4.484], [-3.038, 10.861, 4.484], [1.519, 4.734, 4.484], [-0.001, 1.883, 5.047], [-4.556, 7.985, 5.066], [1.517, 8.012, 5.052], [-1.512, 7.966, 5.099], [-4.541, 4.319, 6.283], [-1.54, 4.334, 6.295], [-3.028, 10.401, 6.297], [1.504, 4.284, 6.272], [-0.005, 1.34, 6.764], [1.523, 7.554, 6.792], [-4.574, 7.509, 6.807], [-1.484, 7.559, 6.873], [3.02, 6.519, 7.138], [-6.089, 6.528, 7.21], [-3.027, 6.63, 7.336], [0.036, 6.586, 7.322], [-0.01, 4.639, 7.388], [3.03, 4.61, 7.398], [-3.049, 4.676, 7.444], [-1.5, 10.748, 7.435], [0.004, 2.682, 8.098], [-4.654, 8.877, 8.125], [-3.065, 2.746, 8.144], [-1.452, 8.92, 8.201], [-1.449, 4.767, 8.861], [-4.52, 4.862, 8.835], [1.407, 4.745, 8.839], [-3.098, 10.841, 8.924], [-1.515, 2.881, 9.338], [1.455, 2.85, 9.448], [-3.073, 8.833, 9.485], [0.018, 9.232, 9.659], [2.915, 7.103, 9.75], [1.225, 6.254, 9.849], [-5.981, 7.083, 10.029], [4.553, 6.144, 10.049], [-4.152, 6.315, 10.121], [-0.284, 7.337, 10.272], [-1.537, 5.693, 10.537], [-2.873, 3.164, 10.792], [-0.226, 2.72, 10.833], [2.346, 3.212, 11.099], [-0.664, 10.012, 11.424], [1.703, 5.95, 11.608], [4.372, 6.157, 11.977], [-1.955, 1.685, 12.006], [1.094, 1.897, 12.277], [-4.992, 6.486, 12.536], [-1.107, 8.275, 12.537], [-3.39, 4.765, 12.432], [2.877, 4.532, 12.575], [-2.919, 9.426, 12.728], [-0.188, 4.689, 12.623], [-2.355, 6.634, 13.101], [-1.73, 11.127, 13.532], [-3.92, 7.853, 13.883], [0.948, 6.52, 14.051], [-1.449, 3.276, 14.127], [-6.155, 7.231, 15.441], [-3.86, 10.314, 15.477], [1.105, 3.84, 15.123], [3.349, 6.873, 15.41], [-1.601, 6.021, 15.184], [0.648, 9.055, 15.122], [-4.283, 5.588, 15.561], [-1.919, 8.793, 15.593], [-1.403, 3.393, 16.617], [0.853, 6.458, 16.609], [-3.974, 7.909, 17.243], [-1.851, 11.096, 17.264], [0.58, 1.953, 17.982], [2.69, 4.822, 18.005], [-3.344, 4.817, 18.018], [-0.947, 8.045, 18.051], [-0.294, 4.97, 18.745], [2.062, 7.918, 18.768], [-5.175, 6.445, 19.335], [-2.923, 9.512, 19.404], [-2.31, 4.215, 20.512], [-0.091, 7.165, 20.58], [-2.756, 6.934, 20.716], [-0.4, 9.901, 20.765], [-5.416, 9.014, 20.8], [-3.12, 12.14, 20.552], [-0.45, 2.608, 20.501], [1.832, 5.659, 20.584]]}, "structure_relaxed_in_r2scan": {"lattice_angstrom": [[4.557, 6.128, 0.0], [-7.596, 6.128, 0.0], [1.941, 2.671, 36.213]], "species": ["Ga", "Ga", "Zr", "Zr", "O", "O", "Zr", "Zr", "Zr", "O", "Zr", "Zr", "O", "O", "O", "O", "O", "O", "O", "Ga", "O", "Ga", "Ga", "O", "Ga", "O", "O", "Ga", "Ga", "Ga", "Ga", "O", "O", "O", "O", "O", "O", "O", "O", "Ga", "Ga", "Ga", "Ga", "O", "O", "O", "O", "Ga", "Ga", "Ga", "Ga", "O", "O", "O", "O", "O", "O", "O", "O", "Ga", "Ga", "Ga", "Ga", "O", "O", "O", "O", "Ga", "Ga", "Ga", "Ga", "O", "O", "O", "O", "O", "O", "O", "O", "Ga", "Ga", "Ga", "Ga", "O", "O", "O", "O", "Ga", "Ga", "Ga", "Ga", "O", "O", "O", "O", "O", "O", "O", "O", "Ga", "Ga", "Ga", "Ga", "O", "O", "O", "O", "Ga", "Ga", "Ga", "Ga", "O", "O", "O", "O", "O", "O", "O", "O", "Ga", "Ga", "Ga", "Ga", "O", "O", "O", "O", "Ga", "Ga", "Ga", "Ga", "O", "O", "O", "O", "O", "O", "O", "O", "Ga", "Ga", "Ga", "Ga", "O", "O", "O", "O", "Ga", "Ga", "Ga", "Ga", "O", "O", "O", "O", "O", "O", "O", "O", "Ga", "Ga", "Ga", "Ga", "O", "Ga", "O", "Ga", "Ga", "O", "Ga", "O", "O", "O", "O", "O", "O", "Zr", "Zr", "O", "Zr", "Zr", "Zr", "O", "Ga", "O", "Zr", "Zr", "Ga", "Ga", "Ga", "Ga", "Zr", "Zr", "Zr", "Zr", "Ga", "Ga", "Ga", "Ga", "Zr", "Zr", "Zr", "Zr", "Zr", "Zr", "Zr", "Zr", "Ga", "Ga", "Ga", "Ga", "Zr", "Zr", "Zr", "Zr", "Ga", "Ga"], "cartesian_positions_angstrom": [[-2.613, 9.82, -14.39], [-4.722, 6.94, -14.257], [0.122, 5.395, -14.025], [-2.034, 2.215, -13.894], [-1.556, 6.645, -13.244], [-0.259, 0.823, -13.108], [1.028, 2.47, -13.042], [-0.392, 8.319, -12.891], [-2.922, 5.202, -12.66], [1.218, 6.947, -12.777], [2.889, 5.427, -12.59], [-6.124, 5.439, -12.49], [-1.669, 3.602, -12.114], [1.485, 4.021, -11.758], [-3.156, 10.354, -11.77], [-4.662, 4.018, -11.737], [-3.055, 6.077, -10.789], [-6.086, 6.287, -10.642], [2.916, 6.224, -10.655], [-1.578, 3.268, -10.241], [-1.558, 8.437, -10.213], [-3.08, 9.49, -10.148], [1.497, 3.335, -10.019], [-0.027, 2.304, -10.073], [-0.071, 9.491, -9.974], [-4.566, 8.451, -9.956], [1.426, 8.458, -9.956], [-4.508, 6.57, -9.527], [-0.079, 0.424, -9.512], [-1.309, 6.41, -9.879], [1.325, 6.535, -9.619], [-1.55, 4.605, -8.91], [-3.044, 10.79, -8.813], [1.491, 4.673, -8.782], [-4.599, 4.696, -8.76], [0.036, 6.742, -8.04], [-6.11, 6.771, -8.108], [-3.06, 6.74, -8.149], [3.05, 6.755, -8.107], [-0.006, 4.876, -7.412], [-1.532, 11.03, -7.387], [3.032, 4.882, -7.413], [-3.031, 4.892, -7.44], [-1.517, 9.074, -7.191], [-3.043, 2.974, -7.128], [-0.004, 2.953, -7.135], [-4.554, 9.08, -7.128], [0.003, 8.097, -6.793], [-6.078, 8.094, -6.802], [-3.035, 8.066, -6.845], [-1.529, 1.965, -6.822], [-3.047, 11.344, -6.246], [-4.562, 5.22, -6.245], [1.523, 5.201, -6.249], [-1.527, 5.211, -6.276], [-0.002, 7.64, -5.016], [-1.522, 1.518, -5.032], [-3.032, 7.646, -5.043], [-6.079, 7.641, -5.022], [-3.038, 10.878, -4.484], [-4.557, 4.751, -4.484], [1.519, 4.751, -4.484], [-1.519, 4.751, -4.484], [0.0, 3.757, -4.196], [-4.557, 9.885, -4.196], [-3.038, 3.757, -4.196], [-1.519, 9.885, -4.196], [0.0, 1.848, -3.866], [-4.557, 7.976, -3.866], [1.519, 7.976, -3.866], [-1.519, 7.976, -3.866], [-3.038, 12.213, -3.178], [-4.557, 6.085, -3.178], [1.519, 6.085, -3.178], [-1.519, 6.085, -3.178], [0.0, 8.141, -2.462], [-1.519, 2.013, -2.462], [-3.038, 8.141, -2.462], [-6.076, 8.141, -2.462], [0.0, 6.251, -1.775], [3.038, 6.251, -1.775], [-3.038, 6.251, -1.775], [-6.076, 6.251, -1.775], [0.0, 4.341, -1.445], [3.038, 4.341, -1.445], [-3.038, 4.341, -1.445], [-1.519, 10.469, -1.445], [0.0, 9.476, -1.156], [-1.519, 3.348, -1.156], [-3.038, 9.476, -1.156], [1.519, 3.348, -1.156], [0.0, 0.476, -0.616], [-4.557, 6.604, -0.616], [1.519, 6.604, -0.616], [-1.519, 6.604, -0.616], [0.0, 9.008, 0.616], [-1.519, 2.88, 0.616], [-3.038, 9.008, 0.616], [1.519, 2.88, 0.616], [0.0, 0.008, 1.156], [-4.557, 6.136, 1.156], [1.519, 6.136, 1.156], [-1.519, 6.136, 1.156], [0.0, 5.143, 1.445], [3.038, 5.143, 1.445], [-3.038, 5.143, 1.445], [-6.076, 5.143, 1.445], [0.0, 3.233, 1.775], [-4.557, 9.361, 1.775], [-3.038, 3.233, 1.775], [-1.519, 9.361, 1.775], [0.0, 1.343, 2.462], [-4.557, 7.471, 2.462], [1.519, 7.471, 2.462], [-1.519, 7.471, 2.462], [0.0, 9.527, 3.178], [-1.519, 3.399, 3.178], [-3.038, 9.527, 3.178], [1.519, 3.399, 3.178], [0.0, 7.636, 3.866], [-1.519, 1.509, 3.866], [-3.038, 7.636, 3.866], [-6.076, 7.636, 3.866], [0.0, 5.727, 4.196], [3.038, 5.727, 4.196], [-3.038, 5.727, 4.196], [-6.076, 5.727, 4.196], [-4.557, 4.734, 4.484], [-1.519, 4.734, 4.484], [-3.038, 10.861, 4.484], [1.519, 4.734, 4.484], [-0.002, 1.853, 5.026], [-4.56, 7.965, 5.047], [1.519, 7.99, 5.029], [-1.512, 7.958, 5.059], [-4.541, 4.299, 6.261], [-1.54, 4.304, 6.26], [-3.031, 10.396, 6.273], [1.51, 4.27, 6.249], [-0.008, 1.334, 6.769], [1.526, 7.551, 6.794], [-4.576, 7.513, 6.82], [-1.489, 7.558, 6.857], [3.018, 6.501, 7.092], [-6.088, 6.508, 7.147], [-3.026, 6.599, 7.232], [0.031, 6.564, 7.222], [-0.016, 4.616, 7.378], [3.035, 4.582, 7.418], [-3.05, 4.656, 7.448], [-1.498, 10.726, 7.455], [0.001, 2.679, 8.064], [-4.658, 8.854, 8.133], [-3.042, 2.738, 8.121], [-1.455, 8.896, 8.156], [-1.463, 4.788, 8.802], [-4.533, 4.848, 8.821], [1.416, 4.749, 8.791], [-3.095, 10.875, 8.871], [-1.496, 2.898, 9.35], [1.453, 2.862, 9.508], [-3.041, 8.808, 9.545], [0.032, 9.24, 9.692], [2.902, 7.099, 9.762], [1.232, 6.222, 9.844], [-6.011, 7.072, 10.015], [4.539, 6.146, 10.037], [-4.196, 6.337, 10.146], [-0.232, 7.348, 10.23], [-1.554, 5.728, 10.523], [-2.816, 3.186, 10.774], [-0.151, 2.774, 10.747], [2.42, 3.18, 11.128], [-0.591, 9.989, 11.419], [1.659, 5.835, 11.582], [4.375, 6.103, 11.94], [-1.985, 1.623, 11.997], [1.071, 1.895, 12.322], [-4.97, 6.472, 12.497], [-1.042, 8.269, 12.575], [-3.295, 4.704, 12.422], [2.942, 4.513, 12.63], [-2.834, 9.387, 12.77], [-0.02, 4.72, 12.759], [-2.341, 6.604, 13.046], [-1.65, 11.132, 13.528], [-3.904, 7.816, 13.832], [1.056, 6.557, 14.081], [-1.34, 3.21, 14.068], [-6.078, 7.215, 15.428], [-3.751, 10.318, 15.435], [1.208, 3.841, 15.238], [3.445, 6.867, 15.412], [-1.527, 6.04, 15.092], [0.742, 9.079, 15.168], [-4.203, 5.596, 15.548], [-1.834, 8.778, 15.557], [-1.313, 3.408, 16.58], [0.911, 6.445, 16.592], [-3.934, 7.972, 17.239], [-1.724, 11.03, 17.256], [0.579, 1.87, 17.963], [2.831, 4.903, 17.99], [-3.175, 4.892, 17.988], [-0.898, 7.972, 18.048], [-0.155, 4.935, 18.714], [2.07, 7.96, 18.701], [-5.088, 6.455, 19.28], [-2.837, 9.489, 19.357], [-2.213, 4.237, 20.495], [-0.033, 7.152, 20.587], [-2.688, 6.949, 20.722], [-0.31, 9.925, 20.724], [-5.34, 9.061, 20.73], [-3.02, 12.102, 20.516], [-0.392, 2.576, 20.496], [1.934, 5.702, 20.567]]}}], "notes_on_the_results": {"notes": ["in cell 1 one or more of the contact's atoms have at least four O neighbours, as in their oxide, which the mixed layer's thickness can miss; the barrier is that of this reacted interface", "the relaxation of cell 1 stopped before it had settled, so those values aren't a fully relaxed interface's", "at electron barriers under 0.31 eV the Fermi level is inside r²SCAN's own conduction band, whose electrons may hold the barrier up", "a negative interface energy may mean that the two crystals gain by reacting, or may come from where a free chemical potential was put in its range. The barrier is that of the arrangements found, and another search could give a different one", "the search could add or remove atoms at the chemical potentials given, as if from a reservoir, and the interface energy includes what that gained; had the two crystals been their only source, with pure elements left over, the same cells would give −0.76 J/m², or less if those elements reacted in turn", "the valence edge is the highest level on the k-mesh, without spin–orbit coupling, so the gap and the hole barrier may be a little over this method's converged values"]}, "run_times": ["structure search with the learned potential PET-MAD (217 atoms): 1,151 s on 16 vCPUs (AMD EPYC).", "r²SCAN relaxation (217 atoms): 923 s on 16 vCPUs (Intel Xeon).", "r²SCAN single point (217 atoms): 935 s on 60 vCPUs (Intel Xeon)."]}